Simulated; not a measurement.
{"formula": "Ba2BiInSe5", "space_group": "Cmc2_1", "property": "relaxed structure and ground state", "method": {"name": "r²SCAN", "program": "ABINIT 10.8.3", "in_general": "The crystal is relaxed with density functional theory in ABINIT, a plane-wave PAW code, using r²SCAN, a meta-GGA functional, with spin. DFT starts from a learned potential's guess (PET-MAD or PET-OMat) where that lies near the starting structure, and from the starting structure too where the guess goes far. A few collinear magnetic orders are tried wherever a moment survives, and the relaxation keeps the starting symmetry unless such an order lowers it. All this is at 0 K, for perfectly ordered crystals, without zero-point energy, spin–orbit coupling, a Hubbard U or long-range dispersion forces. ABINIT's PAW files are the JTH set, which was made with PBE.", "caveats": ["Spin–orbit coupling, which is left out, may narrow or close this gap. In our tests on 266 insulators with bismuth, pooled over methods from PBE and r²SCAN to hybrids and G₀W₀, it took 0.45 eV off the gap in the median, and up to 1.7."]}, "values": {"volume_Å3_per_atom": 31.27, "density_g_per_cm3": 5.86, "formation_energy_eV_per_atom": -1.429, "band_gap_eV": 1.44, "least_direct_gap_eV": 1.68, "magnetic_order": "none"}, "structure": {"cell": {"a": 4.349, "b": 19.355, "c": 13.371}, "sites": [["Ba", "4a", 0, 0.1135, 0], ["Ba", "4a", 0, 0.1286, 0.3738], ["Bi", "4a", 0, 0.2164, 0.6624], ["In", "4a", 0, 0.4413, 0.2431], ["Se", "4a", 0, 0.0447, 0.6332], ["Se", "4a", 0, 0.2843, 0.0179], ["Se", "4a", 0, 0.3135, 0.3172], ["Se", "4a", 0, 0.3566, 0.6845], ["Se", "4a", 0, 0.4965, 0.9115]], "relaxed_in": "r²SCAN", "starting_structure": "a measured one from the Crystallography Open Database", "before_relaxation": {"space_group": "Cmc2_1", "cell": {"a": 4.328, "b": 19.117, "c": 13.181}, "sites": [["Ba", "4a", 0, 0.1128, 0], ["Ba", "4a", 0, 0.1284, 0.3758], ["Bi", "4a", 0, 0.218, 0.6638], ["In", "4a", 0, 0.4408, 0.2426], ["Se", "4a", 0, 0.0444, 0.6325], ["Se", "4a", 0, 0.2837, 0.0185], ["Se", "4a", 0, 0.3123, 0.321], ["Se", "4a", 0, 0.3587, 0.6855], ["Se", "4a", 0, 0.4965, 0.9127]]}}, "measured": ["Measured at an unlisted temperature: a = 4.328 Å, b = 19.117 Å and c = 13.181 Å (Lin et al., Journal of Materials Chemistry, 2012; COD 7215114). The relaxed volume is 3.2% larger. In the measured cell, the relaxed fractional coordinates put every atom within 0.05 Å of its measured place."], "notes_on_the_results": {"notes": ["Relaxed Ba₂BiInSe₅: space group Cmc2_1, 18 atoms in the primitive cell, 31.27 Å³ per atom, 5.86 g/cm³", "Neighbours: Ba1 and Ba2 have 8 Se at 3.29 to 3.83 Å. Bi has 6 Se at 2.73 to 3.35 Å [BiSe₆ octahedron, uneven bonds, angles 84 to 97°]. In has 4 Se (1 at 2.55, 2 at 2.64 and 1 at 2.67 Å) [InSe₄ tetrahedron, angles 96 to 116°]. Se1 has 2 In at 2.64 Å (111° apart), 1 Bi at 3.35 Å and 2 Ba at 3.54 and 3.83 Å. Se2 has 2 Bi at 2.91 Å (97° apart) and 3 Ba (1 at 3.31 and 2 at 3.36 Å). Se3 has 1 In at 2.67 Å, 2 Bi at 3.06 Å and 3 Ba (2 at 3.56 and 1 at 3.66 Å). Se4 has 1 Bi at 2.73 Å and 4 Ba (2 at 3.34 and 2 at 3.35 Å). Se5 has 1 In at 2.55 Å and 4 Ba (2 at 3.29 and 2 at 3.35 Å). The shortest Bi–In distance is 3.90 Å.", "Formation energy: −1.429 eV per atom, from bcc Ba (space group Im-3m), rhombohedral Bi (space group R-3m), fcc In (space group Fm-3m) and trigonal Se (space group P3_121).", "Magnetism: no moments survive from a start with parallel spins.", "Band gap (r²SCAN): 1.44 eV, indirect, from a point near k = (0.27, 0.94, 0) to Γ. The least direct gap is 1.68 eV, at Γ. Spin–orbit coupling, which is left out, may narrow or close this gap. In our tests on 266 insulators with bismuth, pooled over methods from PBE and r²SCAN to hybrids and G₀W₀, it took 0.45 eV off the gap in the median, and up to 1.7. Here k is in the reciprocal axes of the conventional cell."]}, "run_times": {"this_calculation": ["ABINIT, r²SCAN single point, 2 runs (18 atoms): 8.0 min (40 k-points) and 11 min (10 k-points, spin-polarised, light settings) on 16 vCPUs.", "The learned potential PET-OMat, finite-difference Hessian to precondition DFT's relaxation (18 atoms): 11 s on 4 vCPUs (AMD EPYC).", "ABINIT, r²SCAN relaxation (18 atoms, 10 k-points, 3 steps): 14 min on 16 vCPUs (Intel Xeon).", "ABINIT, r²SCAN single point with band energies (18 atoms, 20 k-points, bands at 87 k-points): 19 min on 16 vCPUs (Intel Xeon).", "Together these used 14 vCPU-hours."]}}